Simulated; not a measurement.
{"molecule": "MoCl(PMe3)2", "what": "How chlorobis(trimethylphosphine)molybdenum ionises, takes up an electron and breaks into ions, in the gas", "formula": "C6H18ClMoP2", "ligands": {"PMe3": "trimethylphosphine"}, "about": "Each species is calculated as one molecule in vacuum, in its lowest form found. Molecules are chosen to fill series, and some have never been made.", "series": ["The ions of MoClL2 (L neutral), in the gas", "The ions of MoClₙ(PMe3)2, in the gas", "The ions of MoCl(PMe3)ₙ, in the gas", "Ions by the loss of Cl from MoClL2 (L neutral), in the gas", "Ions by the loss of Cl from MoClₙ(PMe3)2, in the gas", "Ions by the loss of Cl from MoCl(PMe3)ₙ, in the gas", "Ions by the loss of L from MoClL2 (L neutral), in the gas", "Ions by the loss of PMe3 from MoClₙ(PMe3)2, in the gas"], "method": {"program": "PySCF 2.15.1, with density fitting. Our own code converges most of its orbitals, by direct minimisation, moves the atoms, and does some of its sums in a faster order.", "structures": "Relaxed in ωB97X-D3(BJ) and def2-TZVP (def2-SVP on C and H past 12 atoms), with core potentials beyond Kr, and with diffuse s and p functions for an anion. Differences of its forces gave the harmonic vibrations. Hirshfeld's charges and spins rest on spherical, spin-restricted Hartree–Fock atoms in their ground configurations, with fractional fillings.", "search": "A neutral's shapes, conformers and spins were searched with the learned potential OrbMol-v2, and then with DFT. Each ion was relaxed in its likely spins, first in def2-SVP, from the neutral's structure, from forms that the potential proposed and, with up to 8 atoms, from stretched and bent ones. It's the lowest form that any start reached, even if its bonds changed. Other isomers weren't searched for, and may lie lower.", "energies": "Differences of single points on those structures, with all electrons and scalar relativity (X2C), in x2c-TZVPPall with diffuse s, p and d functions (on H, x2c-TZVPall with a diffuse s). Each electronic state is the lowest found in ωB97X-D3(BJ), and the other methods start from it. Open shells are unrestricted, and so is a singlet where that was found to lower it. The main method is ωB97M-V, whose VV10 term is added after convergence, and B2GP-PLYP is a double hybrid. Each species has the spin that is lowest in ωB97M-V, unless all three other functionals put another lower. PBE0, and r²SCAN more so, tend to spread a hole or an extra electron too widely, which makes such ions too stable. An anion counts only if it holds its electron, in ωB97M-V and at its own structure, since the energy of one that doesn't depends on the basis.", "shared_terms": "Every method's value includes the same spin–orbit shift, from two-component X2C with Boettger's screening, in a split-valence basis, with 30% exact and 70% non-collinear Slater exchange, whose spin part is scaled where a transition metal's spin would otherwise change. In tests that scaling itself lowered a state by up to 0.14 eV (2% of an ionisation energy), and which states had it isn't recorded. The shift can also miss much of a degenerate level's lowering, which matters most in small radicals of heavy metals. Adiabatic values and thresholds are for 0 K, with the same unscaled zero-point energies. Vertical ones have none. An affinity is positive where the anion lies below the neutral.", "neutrals_whose_search_was_refined_in_PBE0-D3(BJ)_in_dft": ["PMe3"]}, "checks_against_measurements": ["On 24 measured vertical ionisation energies of transition metals' compounds (d⁰ and d¹⁰ halides and oxides, metallocenes and two carbonyls), ωB97M-V is off by a mean of 0.22 eV (2.3%), which passes the limit of 5% that was set beforehand, as do its trends. It had no case like this one, so this counts as unchecked.", "On 23 measured adiabatic ionisation energies of transition metals' compounds (small oxides, carbonyls, Cp compounds and three monofluorides), ωB97M-V is off by a mean of 0.22 eV (2.9%), which passes the limit of 5% that was set beforehand, as do its trends. It had no case like this one, so this counts as unchecked.", "On 36 measured adiabatic electron affinities of transition metals' compounds (mostly oxides and carbonyls, with only two halides), ωB97M-V is off by a mean of 0.20 eV (9.8%), which passes the limit of 12% that was set beforehand, as do its trends. It had no case like this one, so this counts as unchecked.", "On 14 measured vertical detachment energies (two thirds of them of metal halides' closed-shell anions), ωB97M-V is off by a mean of 0.13 eV (2.7%), but that is too few to judge. It gave no value for 1 more. Its mean signed error is -2.0%, and its largest is 0.22 eV. Its differences between related molecules are 17% off, and 5 of the 5 that are clearly not zero have the right sign. The other methods' mean errors are PBE0-D3(BJ) 11.1% on 14, r²SCAN-D4 15.0% on 14, B2GP-PLYP-D3(BJ) 5.4% on 14, CCSD(T) 1.2% on 14.", "On 16 measured thresholds of dissociative ionisation (of halomethanes, three hydrides and three carbonyls), ωB97M-V is off by a mean of 0.25 eV (2.1%), which passes the limit of 3% that was set beforehand, as do its trends. It had no case like this one, so this counts as unchecked.", "Vertical affinities and the other thresholds have no check of their own."], "check_of_the_search": "120 of these molecules, of up to 25 atoms, were drawn at random and calculated again from other starts, with twice the search. Of 63 main-group ones, 59 kept their ionisation energies and adiabatic affinity within 0.05 eV (about 0.5% of an ionisation energy), and in 1 a value changed by over 0.2 eV or only one search found the ion. Of 57 with a transition metal, 54 kept their ionisation energies and adiabatic affinity within 0.05 eV (about 0.5% of an ionisation energy), and in none a value changed by over 0.2 eV or only one search found the ion.", "check_in_a_second_code": "Psi4 1.11 repeated ωB97M-V's single points for 56 small molecules drawn at random, from its own first guess and with no search for the electronic state. Of 99 adiabatic ionisation energies and affinities, 88 agree within 0.02 eV (about 0.2% of an ionisation energy, or 1% of an affinity), and 9 differ by over 0.1 eV. In 8 of those Psi4's total energies are the higher, as they would be if it stopped in a higher state. The median difference is 0.3 meV. ", "doubts": ["Some of these results are doubtful; see the notes after them."], "ionisation": {"vertical_ionisation_energy": {"eV": {"ωB97M-V": 5.55, "PBE0-D3(BJ)": 5.41, "r²SCAN-D4": 5.41, "B2GP-PLYP-D3(BJ)": 5.58}, "agreement": "They agree on its sign, and span 0.17 eV (3% of ωB97M-V's).", "of_which_eV": {"spin–orbit": 0.0}}, "adiabatic_ionisation_energy": {"eV": {"ωB97M-V": 5.15, "PBE0-D3(BJ)": 5.06, "r²SCAN-D4": 5.1, "B2GP-PLYP-D3(BJ)": 5.23}, "agreement": "They agree on its sign, and span 0.17 eV (3% of ωB97M-V's).", "of_which_eV": {"zero-point": 0.01, "spin–orbit": 0.0}}, "the_ion's_relaxation_from_the_neutral's_structure_in_ωB97M-V_eV": -0.41, "the_orbital_that_is_emptied_in_ωB97M-V": {"percent_on": {"Mo 4d": 63, "Mo 5s": 11, "C 2p": 7, "P 3p": 6, "beyond the free atoms' filled and partly filled shells": 5}, "rms_radius_Å": 1.9, "without_that_electron_it_is_a": "quintet"}}, "attachment": {"vertical_electron_affinity": {"eV": {"ωB97M-V": 0.1, "PBE0-D3(BJ)": 0.15, "r²SCAN-D4": 0.3, "B2GP-PLYP-D3(BJ)": 0.45}, "agreement": "They agree on its sign, and span 0.35 eV (350% of ωB97M-V's).", "of_which_eV": {"spin–orbit": 0.0}}, "adiabatic_electron_affinity": {"eV": {"ωB97M-V": 0.4, "PBE0-D3(BJ)": 0.44, "r²SCAN-D4": 0.58, "B2GP-PLYP-D3(BJ)": 0.74}, "agreement": "They agree on its sign, and span 0.34 eV (85% of ωB97M-V's).", "of_which_eV": {"zero-point": 0.06, "spin–orbit": 0.0}}, "anion's_vertical_detachment_energy": {"eV": {"ωB97M-V": 0.71, "PBE0-D3(BJ)": 0.71, "r²SCAN-D4": 0.81, "B2GP-PLYP-D3(BJ)": 1.01}, "agreement": "They agree on its sign, and span 0.30 eV (42% of ωB97M-V's).", "of_which_eV": {"spin–orbit": 0.0}}, "the_ion's_relaxation_from_the_neutral's_structure_in_ωB97M-V_eV": -0.24, "the_extra_electron's_orbital_in_the_relaxed_anion_in_ωB97M-V": {"percent_on": {"Mo 4d": 74, "P 3p": 8, "C 2p": 6, "beyond the free atoms' filled and partly filled shells": 5}, "rms_radius_Å": 1.8, "without_that_electron_it_is_a": "quartet"}}, "breaking": {"a_threshold_is": "The least energy that an electron has to bring, for two parts at rest in their lowest forms. An ion can appear later than that, since no barrier or rate of breaking is calculated, and attachment happens only at the molecule's resonances, which aren't calculated either. A negative threshold means that the step gives out energy. To break a bond into neutrals or an ion pair, an electron usually has to excite the molecule first, which can take several eV more than the energy given. Only the breaks that are listed were calculated, and another, such as one within a ligand or the loss of H2 or HX, may need less.", "breaks": [{"parts": [{"species": "Mo(PMe3)2", "name": "bis(trimethylphosphine)molybdenum", "spins": {"Mo(PMe3)2": "quintet", "Mo(PMe3)2⁺": "sextet", "Mo(PMe3)2⁻": "sextet"}, "in_ωB97M-V_eV": {"adiabatic ionisation energy": 4.03, "adiabatic electron affinity": -0.38}}, {"species": "Cl", "name": "chlorine atom", "spins": {"Cl": "doublet", "Cl⁺": "triplet", "Cl⁻": "singlet"}, "in_ωB97M-V_eV": {"adiabatic ionisation energy": 12.99, "adiabatic electron affinity": 3.59}}], "thresholds": [{"bond dissociation energy at 0 K": "MoCl(PMe3)2 → Mo(PMe3)2 + Cl", "eV": {"ωB97M-V": 4.89, "PBE0-D3(BJ)": 5.12, "r²SCAN-D4": 5.23, "B2GP-PLYP-D3(BJ)": 5.06}, "agreement": "They agree on its sign, and span 0.34 eV (7% of ωB97M-V's).", "of_which_eV": {"zero-point": -0.06, "spin–orbit": -0.04}}, {"dissociative ionisation": "e⁻ + MoCl(PMe3)2 → Mo(PMe3)2⁺ + Cl + 2 e⁻", "eV": {"ωB97M-V": 8.92, "PBE0-D3(BJ)": 8.82, "r²SCAN-D4": 8.93, "B2GP-PLYP-D3(BJ)": 8.99}, "agreement": "They agree on its sign, and span 0.17 eV (2% of ωB97M-V's).", "of_which_eV": {"zero-point": -0.04, "spin–orbit": -0.04}, "dissociation_energy_of_MoCl(PMe3)2⁺_into_these_in_ωB97M-V_eV": 3.77}, {"dissociative ionisation": "e⁻ + MoCl(PMe3)2 → Mo(PMe3)2 + Cl⁺ + 2 e⁻", "eV": {"ωB97M-V": 17.88, "PBE0-D3(BJ)": 18.1, "r²SCAN-D4": 18.26, "B2GP-PLYP-D3(BJ)": 17.94}, "agreement": "They agree on its sign, and span 0.38 eV (2% of ωB97M-V's).", "of_which_eV": {"zero-point": -0.06, "spin–orbit": -0.01}, "dissociation_energy_of_MoCl(PMe3)2⁺_into_these_in_ωB97M-V_eV": 12.73}, {"dissociative attachment": "e⁻ + MoCl(PMe3)2 → Mo(PMe3)2⁻ + Cl", "eV": {"ωB97M-V": 5.27, "PBE0-D3(BJ)": 5.03, "r²SCAN-D4": 4.95, "B2GP-PLYP-D3(BJ)": 5.16}, "agreement": "They agree on its sign, and span 0.32 eV (6% of ωB97M-V's).", "of_which_eV": {"zero-point": -0.1, "spin–orbit": -0.04}, "dissociation_energy_of_MoCl(PMe3)2⁻_into_these_in_ωB97M-V_eV": 5.67}, {"dissociative attachment": "e⁻ + MoCl(PMe3)2 → Mo(PMe3)2 + Cl⁻", "eV": {"ωB97M-V": 1.3, "PBE0-D3(BJ)": 1.6, "r²SCAN-D4": 1.66, "B2GP-PLYP-D3(BJ)": 1.55}, "agreement": "They agree on its sign, and span 0.36 eV (28% of ωB97M-V's).", "of_which_eV": {"zero-point": -0.06, "spin–orbit": 0.0}, "dissociation_energy_of_MoCl(PMe3)2⁻_into_these_in_ωB97M-V_eV": 1.7}, {"ion pair": "e⁻ + MoCl(PMe3)2 → Mo(PMe3)2⁺ + Cl⁻ + e⁻", "eV": {"ωB97M-V": 5.33, "PBE0-D3(BJ)": 5.3, "r²SCAN-D4": 5.36, "B2GP-PLYP-D3(BJ)": 5.48}, "agreement": "They agree on its sign, and span 0.18 eV (3% of ωB97M-V's).", "of_which_eV": {"zero-point": -0.04, "spin–orbit": 0.0}}]}, {"parts": [{"species": "MoCl(PMe3)", "name": "chloro(trimethylphosphine)molybdenum", "spins": {"MoCl(PMe3)": "sextet", "MoCl(PMe3)⁺": "quintet", "MoCl(PMe3)⁻": "quintet"}, "in_ωB97M-V_eV": {"adiabatic ionisation energy": 6.41, "adiabatic electron affinity": 0.48}}, {"species": "PMe3", "name": "trimethylphosphine", "spins": {"PMe3": "singlet", "PMe3⁺": "doublet"}, "in_ωB97M-V_eV": {"adiabatic ionisation energy": 7.79}, "notes": ["No form of PMe3⁻ was found that holds its electron and lies less than 1 eV above PMe3, in ωB97X-D3(BJ) and without zero-point energy."]}], "thresholds": [{"bond dissociation energy at 0 K": "MoCl(PMe3)2 → MoCl(PMe3) + PMe3", "eV": {"ωB97M-V": 0.93, "PBE0-D3(BJ)": 1.0, "r²SCAN-D4": 0.93, "B2GP-PLYP-D3(BJ)": 1.19}, "agreement": "They agree on its sign, and span 0.26 eV (28% of ωB97M-V's).", "of_which_eV": {"zero-point": -0.06, "spin–orbit": 0.0}}, {"dissociative ionisation": "e⁻ + MoCl(PMe3)2 → MoCl(PMe3)⁺ + PMe3 + 2 e⁻", "eV": {"ωB97M-V": 7.34, "PBE0-D3(BJ)": 7.41, "r²SCAN-D4": 7.36, "B2GP-PLYP-D3(BJ)": 7.59}, "agreement": "They agree on its sign, and span 0.25 eV (3% of ωB97M-V's).", "of_which_eV": {"zero-point": -0.05, "spin–orbit": 0.0}, "dissociation_energy_of_MoCl(PMe3)2⁺_into_these_in_ωB97M-V_eV": 2.19}, {"dissociative ionisation": "e⁻ + MoCl(PMe3)2 → MoCl(PMe3) + PMe3⁺ + 2 e⁻", "eV": {"ωB97M-V": 8.72, "PBE0-D3(BJ)": 8.57, "r²SCAN-D4": 8.44, "B2GP-PLYP-D3(BJ)": 8.87}, "agreement": "They agree on its sign, and span 0.43 eV (5% of ωB97M-V's).", "of_which_eV": {"zero-point": -0.08, "spin–orbit": 0.0}, "dissociation_energy_of_MoCl(PMe3)2⁺_into_these_in_ωB97M-V_eV": 3.57}, {"dissociative attachment": "e⁻ + MoCl(PMe3)2 → MoCl(PMe3)⁻ + PMe3", "eV": {"ωB97M-V": 0.45, "PBE0-D3(BJ)": 0.75, "r²SCAN-D4": 0.67, "B2GP-PLYP-D3(BJ)": 1.03}, "agreement": "They agree on its sign, and span 0.58 eV (129% of ωB97M-V's).", "of_which_eV": {"zero-point": -0.09, "spin–orbit": 0.0}, "dissociation_energy_of_MoCl(PMe3)2⁻_into_these_in_ωB97M-V_eV": 0.84}, {"ion pair": "e⁻ + MoCl(PMe3)2 → MoCl(PMe3)⁻ + PMe3⁺ + e⁻", "eV": {"ωB97M-V": 8.24, "PBE0-D3(BJ)": 8.32, "r²SCAN-D4": 8.18, "B2GP-PLYP-D3(BJ)": 8.71}, "agreement": "They agree on its sign, and span 0.53 eV (6% of ωB97M-V's).", "of_which_eV": {"zero-point": -0.1, "spin–orbit": 0.0}}]}], "notes": ["In ωB97M-V the lowest dissociative ionisation here is e⁻ + MoCl(PMe3)2 → MoCl(PMe3)⁺ + PMe3 + 2 e⁻, at 7.34 eV. It's the lowest in the other methods too.", "In ωB97M-V the lowest dissociative attachment here is e⁻ + MoCl(PMe3)2 → MoCl(PMe3)⁻ + PMe3, at 0.45 eV. It's the lowest in the other methods too."]}, "structures": [{"species": "MoCl(PMe3)2", "spin": "quartet", "⟨S²⟩_in_ωB97M-V": 3.77, "spins_relaxed": ["doublet", "quartet", "sextet"], "electronic_energies_of_other_low_spins_over_this_one_eV": {"sextet": {"ωB97M-V": 0.2, "PBE0-D3(BJ)": 0.23, "r²SCAN-D4": 0.23, "B2GP-PLYP-D3(BJ)": 0.38}, "doublet": {"ωB97M-V": 0.58, "PBE0-D3(BJ)": 0.57, "r²SCAN-D4": 0.46, "B2GP-PLYP-D3(BJ)": 0.52}}, "starts_relaxed": {"by the learned potential": 102, "by DFT": 6}, "in_ωB97X-D3(BJ)": {"parts": [{"part": "Mo", "count": 1, "Hirshfeld_charge_e": 0.12, "Hirshfeld_spin": 2.63}, {"part": "Cl", "count": 1, "distances_Å": {"Mo–Cl": 2.344}, "Hirshfeld_charge_e": -0.37, "Hirshfeld_spin": 0.07}, {"part": "PMe3", "count": 2, "distances_Å": {"Mo–P": 2.368}, "Hirshfeld_charge_e": 0.12, "Hirshfeld_spin": 0.15}], "angles_degrees": {"Cl–Mo–P": [133, 137], "P–Mo–P": [90]}, "zero_point_energy_eV": 6.314, "atoms_Å": "Mo 0.000 0.000 0.000; Cl -2.059 -1.049 0.393; C 1.981 0.588 -2.861; P 0.930 1.442 -1.632; C 1.940 2.920 -1.233; C -0.313 2.222 -2.731; H 2.307 1.279 -3.654; H 1.404 -0.232 -3.314; H 2.863 0.155 -2.371; H 1.368 3.574 -0.557; H 2.867 2.626 -0.722; H 2.197 3.486 -2.141; H -0.972 2.864 -2.127; H -0.933 1.431 -3.178; H 0.148 2.825 -3.530; C 2.266 1.518 2.222; P 2.051 0.036 1.172; C 2.207 -1.296 2.421; C 3.698 -0.108 0.377; H 2.315 2.420 1.598; H 1.397 1.609 2.890; H 3.181 1.445 2.830; H 2.193 -2.270 1.910; H 3.130 -1.212 3.017; H 1.333 -1.256 3.087; H 4.503 -0.149 1.126; H 3.726 -1.030 -0.224; H 3.878 0.744 -0.293"}}, {"species": "MoCl(PMe3)2⁺", "spin": "quintet", "⟨S²⟩_in_ωB97M-V": 6.02, "spins_relaxed": ["singlet", "triplet", "quintet"], "electronic_energies_of_other_low_spins_over_this_one_eV": {"triplet": {"ωB97M-V": 0.42, "PBE0-D3(BJ)": 0.45, "r²SCAN-D4": 0.41, "B2GP-PLYP-D3(BJ)": 0.34}}, "starts_relaxed": {"by the learned potential": 56, "by DFT": 6}, "in_ωB97X-D3(BJ)": {"parts": [{"part": "Mo", "count": 1, "Hirshfeld_charge_e": 0.41, "Hirshfeld_spin": 3.48}, {"part": "Cl", "count": 1, "distances_Å": {"Mo–Cl": 2.296}, "Hirshfeld_charge_e": -0.26, "Hirshfeld_spin": 0.16}, {"part": "PMe3", "count": 1, "distances_Å": {"Mo–P": 2.442}, "Hirshfeld_charge_e": 0.46, "Hirshfeld_spin": 0.18}, {"part": "PMe3", "count": 1, "distances_Å": {"Mo–P": 2.522}, "Hirshfeld_charge_e": 0.39, "Hirshfeld_spin": 0.19}], "angles_degrees": {"Cl–Mo–P": [103, 161], "P–Mo–P": [96]}, "zero_point_energy_eV": 6.324, "atoms_Å": "Mo 0.000 0.000 0.000; Cl -1.737 -0.995 -1.125; C 1.018 3.461 -0.580; P 0.519 1.928 -1.407; C -0.918 2.377 -2.408; C 1.840 1.566 -2.592; H 1.155 4.262 -1.322; H 1.963 3.317 -0.039; H 0.241 3.768 0.135; H -1.229 1.507 -3.003; H -1.753 2.657 -1.750; H -0.675 3.220 -3.073; H 1.555 0.693 -3.198; H 2.775 1.336 -2.062; H 2.003 2.427 -3.258; C 2.050 -1.088 2.735; P 1.841 0.378 1.682; C 3.501 0.665 1.004; C 1.586 1.734 2.862; H 1.112 -1.303 3.269; H 2.309 -1.960 2.117; H 2.848 -0.925 3.474; H 3.526 1.605 0.435; H 4.243 0.725 1.814; H 3.775 -0.160 0.329; H 2.416 1.779 3.584; H 1.520 2.694 2.333; H 0.646 1.574 3.409"}}, {"species": "MoCl(PMe3)2⁻", "spin": "triplet", "⟨S²⟩_in_ωB97M-V": 2.02, "spins_relaxed": ["singlet", "triplet", "quintet"], "electronic_energies_of_other_low_spins_over_this_one_eV": {"singlet": {"ωB97M-V": 0.23, "PBE0-D3(BJ)": 0.21, "r²SCAN-D4": 0.14, "B2GP-PLYP-D3(BJ)": 0.19, "note": "This is a mixture of spins (⟨S²⟩ is 0.80 in ωB97M-V), so the pure singlet's gap may differ much. It's probably about twice as large."}}, "starts_relaxed": {"by the learned potential": 78, "by DFT": 7}, "in_ωB97X-D3(BJ)": {"parts": [{"part": "Mo", "count": 1, "Hirshfeld_charge_e": -0.06, "Hirshfeld_spin": 1.73}, {"part": "Cl", "count": 1, "distances_Å": {"Mo–Cl": 2.402}, "Hirshfeld_charge_e": -0.45, "Hirshfeld_spin": 0.04}, {"part": "PMe3", "count": 1, "distances_Å": {"Mo–P": 2.326}, "Hirshfeld_charge_e": -0.17, "Hirshfeld_spin": 0.22}, {"part": "PMe3", "count": 1, "distances_Å": {"Mo–P": 2.233}, "Hirshfeld_charge_e": -0.31, "Hirshfeld_spin": 0.01}], "angles_degrees": {"Cl–Mo–P": [122, 150], "P–Mo–P": [88]}, "zero_point_energy_eV": 6.251, "atoms_Å": "Mo 0.000 0.000 0.000; Cl -1.649 -1.641 0.597; C 3.197 1.790 -0.679; P 1.911 1.216 0.529; C 3.105 0.481 1.752; C 1.617 2.813 1.411; H 4.039 2.299 -0.179; H 3.578 0.915 -1.227; H 2.745 2.475 -1.409; H 2.544 0.212 2.660; H 3.515 -0.448 1.325; H 3.937 1.157 2.019; H 1.037 2.604 2.322; H 2.561 3.314 1.686; H 1.018 3.478 0.775; C -1.870 1.121 -2.638; P -0.216 1.300 -1.803; C -0.185 3.169 -1.814; C 0.811 1.074 -3.353; H -1.956 1.704 -3.572; H -2.032 0.054 -2.854; H -2.652 1.440 -1.932; H -0.892 3.529 -1.050; H -0.464 3.592 -2.795; H 0.818 3.535 -1.549; H 1.874 1.230 -3.123; H 0.516 1.746 -4.179; H 0.691 0.028 -3.678"}}], "notes_on_the_results": {"doubts": ["The methods disagree on the spin of Mo(PMe3)2⁻: the quartet is lower in B2GP-PLYP-D3(BJ), by up to 0.08 eV. The relaxed Mo(PMe3)2⁻ is taken as the sextet in every method.", "In the reference determinant of B2GP-PLYP-D3(BJ), MoCl(PMe3)⁻ is a mixture of spins (⟨S²⟩ is 6.79, against 6.00 for a pure quintet), which makes B2GP-PLYP-D3(BJ) less sure.", "In B2GP-PLYP-D3(BJ), MoCl(PMe3)⁻ slid away from the electronic state that it started in."]}, "run_times": ["search over shapes, conformers and spins, with the learned potential OrbMol-v2, 3 runs (15 to 28 atoms): 96 to 244 s each on 4 vCPUs (AMD EPYC, Intel Xeon).", "ωB97X-D3(BJ) relaxations of a neutral species, with its vibrations, and its single points in four functionals and with spin–orbit coupling, and its ions at that structure, its Hartree–Fock orbitals and its dipole in small fields, in PySCF, 2 runs (27 to 28 atoms): 3,985 to 7,818 s each on 16 vCPUs (AMD EPYC).", "search over the ions' shapes, conformers and spins, with the learned potential OrbMol-v2, 4 runs (13 to 28 atoms): 29 to 291 s each on 4 vCPUs (AMD EPYC).", "ωB97X-D3(BJ) relaxations of a cation, with its vibrations, and its single points in four functionals and with spin–orbit coupling, in PySCF, 2 runs (27 to 28 atoms): 1,741 to 3,670 s each on 16 vCPUs (AMD EPYC).", "ωB97X-D3(BJ) relaxations of an anion, with its vibrations, and its single points in four functionals and with spin–orbit coupling, in PySCF, 2 runs (27 to 28 atoms): 5,400 to 6,629 s each on 16 vCPUs (AMD EPYC, Intel Xeon).", "ωB97X-D3(BJ) relaxations of a neutral species, with its vibrations, and its single points in four functionals and with spin–orbit coupling, and its ions at that structure, its Hartree–Fock orbitals and its dipole in small fields, in PySCF, 2 runs (1 to 13 atoms): 20 to 248 s each on 4 vCPUs (AMD EPYC).", "ωB97X-D3(BJ) relaxations of a cation, with its vibrations, and its single points in four functionals and with spin–orbit coupling, in PySCF, 2 runs (1 to 13 atoms): 14 to 298 s each on 4 vCPUs (AMD EPYC).", "ωB97X-D3(BJ) relaxations of an anion, with its vibrations, and its single points in four functionals and with spin–orbit coupling, in PySCF (1 atoms): 13 s on 4 vCPUs (AMD EPYC).", "ωB97X-D3(BJ) relaxations of a neutral species, with its vibrations, and its single points in four functionals and with spin–orbit coupling, and its ions at that structure, its Hartree–Fock orbitals and its dipole in small fields, in PySCF (15 atoms): 1,452 s on 8 vCPUs (AMD EPYC).", "ωB97X-D3(BJ) relaxations of a cation, with its vibrations, and its single points in four functionals and with spin–orbit coupling, in PySCF (15 atoms): 1,473 s on 8 vCPUs (AMD EPYC).", "ωB97X-D3(BJ) relaxations of an anion, with its vibrations, and its single points in four functionals and with spin–orbit coupling, in PySCF (15 atoms): 1,688 s on 8 vCPUs (AMD EPYC).", "ωB97X-D3(BJ) relaxations of an anion, in PySCF (13 atoms): 48 s on 4 vCPUs (AMD EPYC)."]}